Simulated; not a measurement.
{"formula": "TlNiAlF6", "space_group": "P312", "property": "orbital make-up of the electronic states", "method": {"name": "r²SCAN+U (U = 2.4 eV on Ni), with Löwdin's projections of the states", "program": "our DFT code", "known_error": "In our tests on eleven compounds of Cr to Ni, VASP's U, which acts on other orbitals than our DFT code's, gave the d states 1 to 9 points more of the valence edge, in one made the lowest empty state another band's, and moved the d states' centre up by up to 0.4 eV and the anion's p down by up to 0.6 in the five where those were compared, while another choice of orbitals often changes a share by 10 to 60% of itself."}, "notes": ["Our DFT code projects the states on free atoms' orbitals, made orthogonal by Löwdin's method, and our own script averages over energy, so counts and shares are approximate.", "A shell's centre is the mean energy of the middle 80% of its filled states, over all its element's atoms, and its marks are the means around their 10% and 90% points. Its count includes its share of the bonds, so a formally empty shell has one too.", "What a shell has below the lowest energy that is counted, as in the 2s bands of N, O and F, is left out, so its count can be short.", "Energies are from the valence-band top, and states are counted down to −12 eV, or −17 for Tl 6s. A shell may have gaps between its marks, so its centre is a mean and needn't be a level. Weight in a distant band can pull a mark far out, and the centre too.", "The U lowers the filled states of the shell that it acts on and raises the empty ones, so these figures depend on its size.", "The shares of the highest filled and the lowest empty state are means over any states that are degenerate with them. Those within 0.3 eV can differ, since a flatter band nearby can outweigh that state.", "The rest of the states lies in shells that aren't named, such as most elements' outer s, or in no orbital, as between the atoms. Most metals' empty p shells aren't projected on, so their neighbours' counts and shares take in part of that weight.", "These states are calculated without spin–orbit coupling, which would split Tl 6p.", "The remaining notes are on the crystal's structure and ground state.", "In our tests on five chlorides and bromides, the gap in r²SCAN with a U was up to 1.5 eV too narrow. We have tested no fluoride, whose gap may be several eV too narrow.", "r²SCAN+U can choose the wrong magnetic order, or give one to a crystal that really has none."], "caution": "The crystal's structure or ground state is in some doubt; see the notes after the results.", "structure": {"cell": {"a": 5.124, "c": 6.088}, "sites": [["Tl", "1a", 0, 0, 0], ["Ni", "1d", "1/3", "2/3", 0.5], ["Al", "1f", "2/3", "1/3", 0.5], ["F", "6l", 0.3892, 0.0283, 0.6693]], "relaxed_in": "r²SCAN+U (U = 2.4 eV on Ni)", "starting_structure": "a calculated one from the Alexandria database"}, "values": {"filled_shells": {"Tl 6s": {"electrons_per_atom": 1.9, "centre_eV": -1.43, "lower_mark_eV": -4.5, "upper_mark_eV": -0.3}, "Tl 6p": {"electrons_per_atom": 0.3, "centre_eV": -3.5, "lower_mark_eV": -5.2, "upper_mark_eV": -1.6}, "Ni 3d": {"electrons_per_atom": 8.1, "centre_eV": -1.93, "lower_mark_eV": -5.0, "upper_mark_eV": -0.6}, "Al 3p": {"electrons_per_atom": 0.5, "centre_eV": -4.46, "lower_mark_eV": -5.3, "upper_mark_eV": -2.1}, "F 2p": {"electrons_per_atom": 5.7, "centre_eV": -3.37, "lower_mark_eV": -5.2, "upper_mark_eV": -1.7}}, "shares_within_0.3_eV_of_the_valence_band_top_percent": {"Tl 6s": 44, "F 2p": 37, "Ni 3d": 17, "the rest": 1}, "shares_within_0.3_eV_of_the_conduction_band_bottom_percent": {"Ni 3d": 87, "F 2p": 8, "Tl 6p": 3, "Al 3p": 1, "the rest": 2}, "shares_of_the_highest_filled_state_percent": {"Tl 6s": 45, "F 2p": 44, "Ni 3d": 10}, "shares_of_the_lowest_empty_state_percent": {"Ni 3d": 82, "Tl 6p": 8, "F 2p": 5, "Al 3p": 1, "the rest": 3}, "other_spins_edge_below_the_valence_band_top_eV": 0.19, "other_spins_edge_above_the_conduction_band_bottom_eV": 0.58, "top_and_bottom_have_opposite_spins": true}, "ground_state": {"method": "r²SCAN+U", "program": "our DFT code", "energy_above_hull_meV_per_atom": 37, "magnetic_order": "ferromagnetic", "kind_of_order_is_decided_in_this_method": false}, "notes_on_the_results": {"notes": ["The remaining notes are on the crystal's structure and ground state.", "The crystal lies 37 meV per atom above another structure of this formula, one built by analogy with a form of CsNiAlF₆, in space group Imma.", "The magnetic order is undecided, since the lowest states are too close to rank with confidence.", "The gap depends on the order: in r²SCAN+U and on the same k-points, another state, with opposed spins and no net moment, has a gap that is 0.16 eV wider."]}, "run_times": {"this_property": ["Our DFT code, r²SCAN+U single point with density of states (9 atoms, 144 k-points, 1,521-point k-mesh for the density of states, spin-polarised): 32 s on 16 vCPUs (Intel Xeon)."]}}